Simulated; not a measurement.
{"formula": "TaRuRhAl", "space_group": "F-43m", "property": "magnetic moments under pressure", "method": {"name": "r²SCAN, from cells of slightly less and more volume with the shape and atoms relaxed, at 0 K", "program": "dft", "known_error": "In our tests of r²SCAN on three strongly magnetic metals, the net moment's fall with pressure was within 12% of the measured one in two of them, but three times too small in YFe₂, and in 29 crystals whose d ln m/d ln V was 1 or more, another meta-GGA found no magnetic order in half, and typically differed by a factor of two in the rest."}, "notes": ["The values leave out spin–orbit coupling.", "The remaining notes are on the crystal's structure and ground state.", "The magnetic orders were compared without spin–orbit coupling, which is strong on Rh, and can change which is lowest."], "caution": "Some of these results are doubtful; see the notes after them.", "structure": {"cell": {"a": 6.175}, "sites": [["Ta", "4a", 0, 0, 0], ["Ru", "4c", 0.25, 0.25, 0.25], ["Rh", "4d", 0.75, 0.75, 0.75], ["Al", "4b", 0.5, 0.5, 0.5]], "relaxed_in": "r²SCAN", "starting_structure": "a calculated one from the Alexandria database"}, "values": {"log_moment_slope_with_log_volume": 5.77, "hydrostatic_bulk_modulus_GPa": 236}, "ground_state": {"method": "r²SCAN", "program": "dft", "energy_above_hull_meV_per_atom": 100, "magnetic_order": "ferromagnetic", "kind_of_order_is_decided_in_this_method": false}, "notes_on_the_results": {"notes": ["With 2% less and more volume (steps of 0.02 in ln V), and the shape and atoms relaxed, in the same magnetic order, the pressure changes by +4.91 and −4.52 GPa, which is a bulk modulus of 236 GPa.", "The integral of the spin density's size, which is 0.21 μB per atom, changes by −13.46% when squeezed and by +9.60% when stretched, so d ln m/d ln V is 5.77. The net moment changes by −0.096 and +0.065 μB per formula unit.", "Its elastic constants didn't settle whether the structure is mechanically stable, and these results are for it with its symmetry kept.", "The remaining notes are on the crystal's structure and ground state.", "The search of magnetic orders also led to another form, with space group I-4m2 and 14.68 Å³ per atom, which is 26 meV per atom lower, and which the energy above the hull doesn't count.", "The magnetic order is undecided, since the lowest states are too close to rank with confidence. DFT often gives a metal weak moments that the real one lacks, so this one's may not be real."]}, "run_times": {"this_property": ["r²SCAN relaxation in a fixed cell, 3 runs (4 atoms, 15×15×15 k-mesh, spin-polarised, 1 step): 8 to 16 s each on 16 vCPUs (Intel Xeon), summing to 34 s."]}}